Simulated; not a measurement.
{"material": "A free film of rock salt (Fm-3m) AlN with (100) faces, 8 layers of cations thick, in a 2×2 cell, at its crystal's own lattice, with 2 × (HF taken up) on each face of the cell", "series": ["A free film of a compound in the phase rock salt (Fm-3m) with (100) faces, 8 layers of cations thick, in a 2×2 cell, at its crystal's own lattice, with 2 × (HF taken up) on each face of the cell. What changes is the compound.", "A free film of rock salt (Fm-3m) AlN with (100) faces, 8 layers of cations thick, in a 2×2 cell, at its crystal's own lattice, with both faces ended alike. What changes is the ending."], "method": "Plane-wave PAW DFT in VASP 6.6.1, with static nuclei and a 600 eV cutoff, on a neutral periodic film of Al32N32F4H4 with 14 Å of vacuum and a dipole correction. It was cut from the crystal's r²SCAN+rVV10 structure (indexed on a cell of 4.030, 4.030 and 4.030 Å at 90.0°, 90.0° and 90.0°), with a face of 5.699 × 5.699 Å at 90.0°. Energies are on a 2×2 k-mesh that is shifted off Γ. Levels are on a 3×3 one with Γ, which can miss a band's edge, and so are HSE06's energies, as differences from r²SCAN+rVV10's. One-shot HSE06 is HSE06's energy and levels on r²SCAN+rVV10's orbitals, without self-consistency. There is no vibrational energy, substrate or electrode. The learned potential PET-MAD, with an electrostatic term of ours, relaxed 565 arrangements of a face on 1 cut of the crystal, with the inside held, and then 44 whole films. It also relaxed 1 start made from the forms that like films take at another thickness or strain, in a smaller cell or in a like compound. With steps from PET-MAD, r²SCAN+rVV10 relaxed 7 structures, and this is the lowest that keeps the phase. The others ended +1.19, +1.24, +1.29, +1.31, +1.34 and -5.86 eV from it. No larger cell was searched, and no other phase unless this film or a like one fell into it. Its cations were cut only as they can be in the face's smallest cell. Every atom was free, with no symmetry. The other functionals' values are single points on that structure and on its crystal's. By our own marks, a film keeps its phase if at most a twentieth of its middle layers' bonds break, as few are new, and as vectors they lie within 0.35 Å of the crystal's on average. A bond that moves by over 1.2 Å counts as broken.", "known_errors": ["We have no measured energy for this sort of ending.", "The crystals' ionisation energies in HSE06, one-shot or self-consistent, against 9 from photoemission on oxides and GaN: 7% off on average (our mark is 10%), and 3 are too large in size; the changes between them are 71% off (mark 50%), and 24 of 27 go the right way. This missed our marks.", "A search with twice the effort, from another seed, found a lower form, by over 0.02 J/m², in 3 of 34 films with an ending or moved ions that keep their phase. The largest gain was 0.09 J/m², or 8% of their mean surface energy.", "The records give the forms so found, but a film with no such start may have missed as much.", "With hydrogen on the faces, the levels depend on which of several nearly tied arrangements is lowest. In 33 of our first 94 watered films with several forms, those within 0.1 eV of each other differed by over 0.5 eV in the vacuum's step, and by up to 1.9 eV, or 30% of an ionisation energy.", "In PBEsol, Quantum ESPRESSO's energies for each area differ from VASP's by 1.1% on average, in 82 of our bare films.", "On average over the 39 of our bare AlN films that had both, one-shot HSE06 differs from self-consistent HSE06 by 0.2% in the energy for each area, +0.12 eV (+1.9%) in the ionisation energy and +0.01 eV (+0.3%) in the gap."], "doubts": ["Some of these results are doubtful; see the notes after them."], "thickness_at_the_crystal's_density_nm": 1.61, "r²SCAN+rVV10_phase": "Of the 144 bonds that its middle has as cut, it has broken 4, and it has made 0 new. As vectors they lie 0.14 Å from the crystal's. The coordination there is 6.0. So it keeps its phase. It is only metastable, as another film that was found lies 5.86 eV a cell (183 meV per cation) lower in r²SCAN+rVV10, at the same lattice. Of the 144 bonds that that one's middle has as cut, it has broken 84, and it has made 4 new. As vectors they lie 1.33 Å from the crystal's. The coordination there is 4.0. So it has left its phase, as it was cut. Of the compound's crystals that we calculated, each turned and strained to fit, the nearest to its middle is wurtzite (P6₃mc), with the atoms a root-mean-square 0.47 Å off, and the next is body-centred tetragonal (P4₂/mnm), at 0.55 Å. That is no close fit.", "energies": {"about": "The film's energy over that of its crystal and the gases, for the area of its two faces, so it's their mean. The cell takes up 4 HF, as free molecules at 0 K.", "surface_energy_J_per_m2": {"r²SCAN+rVV10": -0.062, "r²SCAN": -0.367, "PBEsol": 0.026, "LDA": 0.026, "one-shot HSE06": -0.266}, "the_compound's_usual_phase": "wurtzite (P6₃mc)", "the_film's_energy_over_that_phase's_crystal_and_the_gases_meV_per_cation": {"r²SCAN+rVV10": 281.3, "r²SCAN": 284.6, "PBEsol": 210.4, "LDA": 191.4, "one-shot HSE06": 280.6}, "its_own_crystal's_part_of_that_meV_per_cation": {"r²SCAN+rVV10": 289.1, "r²SCAN": 331.0, "PBEsol": 207.2, "LDA": 188.1, "one-shot HSE06": 314.4}, "coverage": "6.16 × (HF taken up) per nm²", "energy_of_the_change_from_the_bare_film_eV": {"for": "each (HF taken up)", "r²SCAN+rVV10": -1.901, "r²SCAN": -1.933, "PBEsol": -1.507, "LDA": -1.705, "one-shot HSE06": -1.778, "methods_agree_on_the_sign": "yes"}}, "r²SCAN+rVV10_stress": {"about": "The film's stress beyond its crystal's, as the mean of its two faces. It's positive where a face would shrink, and x is along the cell's first axis.", "surface_stress_N_per_m": {"xx": 0.16, "yy": 1.56, "xy": 0.0}}, "levels_eV": {"the_top's_vacuum_over_the_bottom's": {"r²SCAN+rVV10": 0.01, "r²SCAN": 0.01, "PBEsol": 0.01, "LDA": 0.01}, "about_the_edges": "Against the vacuum beside each face. The film's own edges are its last filled and first empty levels, wherever in the film they lie. The crystal's edges are those of the bulk, placed by the mean potential at the middle layers' cations, so they leave out surface states and confinement.", "the_film's_own_edges": {"r²SCAN+rVV10": {"top": {"ionisation_energy": 5.86, "electron_affinity": 2.55}, "bottom": {"ionisation_energy": 5.85, "electron_affinity": 2.55}, "gap": 3.3}, "one-shot HSE06": {"top": {"ionisation_energy": 6.42, "electron_affinity": 2.33}, "bottom": {"ionisation_energy": 6.42, "electron_affinity": 2.33}, "gap": 4.09}}, "the_crystal's_edges": {"r²SCAN+rVV10": {"top": {"ionisation_energy": 5.71, "electron_affinity": 0.15}, "bottom": {"ionisation_energy": 5.7, "electron_affinity": 0.14}, "gap": 5.56}, "one-shot HSE06": {"top": {"ionisation_energy": 6.26, "electron_affinity": 0.28}, "bottom": {"ionisation_energy": 6.25, "electron_affinity": 0.27}, "gap": 5.98}}, "change_in_the_crystal's_ionisation_energy_from_the_bare_film_as_the_faces'_mean": {"r²SCAN+rVV10": 0.86, "one-shot HSE06": 0.87, "methods_agree_on_the_sign": "yes"}}, "r²SCAN+rVV10_structure": {"about": "Coordinations are Hoppe's effective ones, with their weighted bond lengths. An anion's charge is Bader's, with its hydrogens'. A face's anions are those down to 1.2 Å under its outer layer of cations.", "space_group_within_0.05_A": "P1", "its_cut_leaves_two_like_faces": true, "the_crystal": {"coordination": 6.0, "bond_A": 2.015, "bader_charge_e": 2.47, "anions": ["4 N on 6 cations at 2.01 Å, -2.47 e"]}, "layers_of_cations_from_the_top": {"coordination": [3.8, 5.3, 5.9, 6.0, 6.0, 5.9, 5.3, 3.8], "bond_A": [1.825, 2.006, 2.017, 2.014, 2.014, 2.017, 2.006, 1.825], "bader_charge_e": [2.43, 2.45, 2.47, 2.47, 2.47, 2.47, 2.45, 2.43]}, "spacings_between_them_A": [2.824, 2.029, 2.019, 2.012, 2.019, 2.029, 2.824], "their_changes_from_the_crystal's_percent": [40.2, 0.7, 0.2, -0.1, 0.2, 0.7, 40.1], "each_face's_anions_and_any_foreign_ones_inside": {"top": ["1 F on 1 cation at 1.66 Å, -0.87 e", "1 F on 2 cations at 1.81 Å, -0.91 e", "1 N on 3 cations at 1.80 Å, -2.36 e", "2 N on 4 cations at 1.86 Å, -2.40 e", "1 NH2 on 2 cations at 1.93 Å, -0.79 e"], "bottom": ["1 F on 1 cation at 1.66 Å, -0.87 e", "1 F on 2 cations at 1.81 Å, -0.91 e", "1 N on 3 cations at 1.80 Å, -2.36 e", "2 N on 4 cations at 1.86 Å, -2.40 e", "1 NH2 on 2 cations at 1.93 Å, -0.79 e"]}, "cell_A": [[5.699, 0.0, 0.0], [0.0, 5.699, 0.0], [0.0, 0.0, 35.7]], "fractional_positions": {"F": "0.6765 0.7155 0.8033; 0.9810 0.5009 0.7556; 0.7309 0.7495 0.2443; 0.4256 0.5351 0.1967", "H": "0.9932 0.0611 0.7894; 0.1717 0.9169 0.7629; 0.9214 0.3333 0.2369; 0.7423 0.1892 0.2105", "N": "0.0093 0.9939 0.7630; 0.5744 0.7505 0.7222; 0.2848 0.2492 0.7010; 0.7530 0.2496 0.6991; 0.5117 0.5117 0.6441; 0.5117 0.9885 0.6439; 0.0146 0.9937 0.6399; 0.0146 0.5068 0.6399; 0.7606 0.2504 0.5856; 0.2667 0.2504 0.5852; 0.7600 0.7501 0.5841; 0.2672 0.7501 0.5836; 0.0130 0.0013 0.5284; 0.0130 0.4995 0.5283; 0.5142 0.0014 0.5281; 0.5142 0.4994 0.5279; 0.2635 0.7514 0.4720; 0.2635 0.2495 0.4719; 0.7636 0.7514 0.4716; 0.7636 0.2495 0.4715; 0.0172 0.5006 0.4163; 0.5099 0.5007 0.4159; 0.0166 0.0004 0.4147; 0.5104 0.0004 0.4144; 0.7645 0.7440 0.3600; 0.7644 0.2571 0.3600; 0.2617 0.2622 0.3560; 0.2617 0.7390 0.3558; 0.5028 0.0010 0.3008; 0.0346 0.0014 0.2989; 0.3243 0.5002 0.2778; 0.7589 0.2564 0.2369", "Al": "0.7814 0.7444 0.7601; 0.0142 0.2426 0.7259; 0.5211 0.4756 0.6984; 0.5227 0.0238 0.6981; 0.2490 0.2505 0.6456; 0.7825 0.2506 0.6448; 0.7725 0.7501 0.6384; 0.2543 0.7501 0.6374; 0.5136 0.0041 0.5849; 0.5136 0.4965 0.5849; 0.0137 0.0042 0.5846; 0.0137 0.4964 0.5845; 0.7626 0.7505 0.5283; 0.2646 0.7505 0.5282; 0.2646 0.2503 0.5281; 0.7626 0.2503 0.5280; 0.5127 0.0006 0.4719; 0.0145 0.0006 0.4718; 0.0145 0.5003 0.4718; 0.5126 0.5003 0.4717; 0.7638 0.7544 0.4154; 0.7638 0.2466 0.4154; 0.2634 0.7543 0.4151; 0.2634 0.2467 0.4151; 0.0042 0.5006 0.3625; 0.5224 0.5007 0.3615; 0.5324 0.0001 0.3551; 0.9989 0.0003 0.3544; 0.2726 0.2268 0.3018; 0.2710 0.7750 0.3015; 0.7641 0.0079 0.2740; 0.5312 0.5060 0.2399"}}, "notes_on_the_results": {"doubts": ["Any faces with which it leaves its phase are passed over, so its faces needn't be those that it has at other thicknesses.", "No barrier towards the lower film was calculated, so this one may only rest on a shoulder on the way there."]}, "run_times": ["a crystal's r²SCAN+rVV10 relaxation in VASP, with steps from PET-MAD, 4 runs (2 to 4 atoms): 84 to 162 s each on 8 vCPUs (AMD EPYC).", "a search of the faces with the learned potential PET-MAD, 5 runs (16 to 72 atoms): 121 to 288 s each on 16 vCPUs (AMD EPYC, Intel Xeon).", "a film's r²SCAN+rVV10 relaxation in VASP, with steps from PET-MAD (16 atoms): 259 s on 8 vCPUs (AMD EPYC).", "a film's r²SCAN+rVV10 relaxation in VASP, with steps from PET-MAD, 7 runs (72 atoms): 565 to 987 s each on 32 vCPUs (AMD EPYC, Intel Xeon).", "relaxations with the learned potential PET-MAD, 2 runs (72 atoms): 52 to 54 s each on 8 vCPUs (AMD EPYC).", "a film's single points in VASP, in r²SCAN+rVV10, r²SCAN, PBEsol and the LDA, with Bader's charges by critic2 (72 atoms): 857 s on 32 vCPUs (AMD EPYC).", "a film's one-shot HSE06 single point in VASP, after one in r²SCAN+rVV10 (72 atoms): 517 s on 32 vCPUs (Intel Xeon).", "a crystal's single points in VASP, in r²SCAN+rVV10, r²SCAN, PBEsol and the LDA, with Bader's charges by critic2, 4 runs (2 to 8 atoms): 86 to 229 s each on 8 vCPUs (AMD EPYC).", "a crystal's one-shot HSE06 single point in VASP, after one in r²SCAN+rVV10, 4 runs (2 to 8 atoms): 55 to 146 s each on 8 vCPUs (AMD EPYC).", "a film's single points in VASP, in r²SCAN+rVV10, r²SCAN, PBEsol and the LDA, with Bader's charges by critic2 (16 atoms): 239 s on 8 vCPUs (AMD EPYC).", "a film's one-shot HSE06 single point in VASP, after one in r²SCAN+rVV10 (16 atoms): 160 s on 16 vCPUs (AMD EPYC).", "a film's HSE06 single point in VASP, after one in r²SCAN+rVV10 (16 atoms): 544 s on 32 vCPUs (Intel Xeon).", "a crystal's HSE06 single point in VASP, after one in r²SCAN+rVV10 (2 atoms): 345 s on 16 vCPUs (AMD EPYC).", "a molecule's r²SCAN+rVV10 relaxation in VASP, and its single points in the other functionals (2 atoms): 496 s on 16 vCPUs (AMD EPYC).", "a crystal's r²SCAN+rVV10 relaxation in VASP, with steps from PET-MAD (8 atoms): 309 s on 16 vCPUs (AMD EPYC)."]}